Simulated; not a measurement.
{"formula": "NiNb4Se8", "space_group": "P6_3/mmc", "property": "magnetic ground state among collinear orders", "method": {"name": "r²SCAN", "program": "dft", "known_error": "On metals of V to Ni other than oxides and halides in our tests, it told rightly whether a magnet has a net moment or is an antiferromagnet in 82 of 96, made strong magnets' net moments 14% too large on average, and gave moments to 13 of 22 that have no magnetic order. Its competing phases and elements may have used any of our builds. Put on one zero, their energies agreed within 0.13 meV per atom in nine of ten, but about one magnetic run in fifty ended in another state."}, "notes": ["The moments are spins alone, and a site's is that within a sphere whose radius is about 0.4 of its atom's shortest bond.", "A label such as Nb1 counts that element's sites, in the structure's order.", "Moments that are too large can reverse the polarisation's sign, as they do in iron.", "In our tests r²SCAN made most magnetic metals' net moments too large, a few by over half. A weak moment can be several times too large, and even a large one may not be real.", "Without a U, r²SCAN can turn an insulating sulfide or selenide with moments into a metal, as r²SCAN did GaV₄S₈ in our tests, though most such metals had no gap in HSE06 either."], "caution": "Some of these results are doubtful; see the notes after them.", "values": {"magnetic_order": "ferromagnetic", "kind_of_order_is_decided_in_this_method": true, "net_moment_μB_per_formula_unit": 1.74, "magnetisation_T": 0.076, "site_moments_μB": {"Ni": 1.18, "Nb1": 0.16, "Se2": 0.04}, "spin_polarisation_at_fermi_level_percent": -5, "list_of_orders": [{"order": "parallel spins", "energy_meV_per_magnetic_atom": 0}, {"order": "spins opposed in none of the Ni–Ni pairs at 6.31 Å and 2/3 at 6.97 Å", "energy_meV_per_magnetic_atom": 22}, {"order": "spins opposed in none of the Ni–Ni pairs at 6.31 Å and 1/3 at 6.97 Å", "energy_meV_per_magnetic_atom": 26}, {"order": "spins opposed in half of the Ni–Ni pairs at 6.31 Å and 2/3 at 6.97 Å", "energy_meV_per_magnetic_atom": 38}, {"order": "spins opposed in all of the Ni–Ni pairs at 6.31 Å and 2/3 at 6.97 Å", "energy_meV_per_magnetic_atom": 48}]}, "structure": {"cell": {"a": 6.968, "c": 12.617}, "sites": [["Ni", "2a", 0, 0, 0], ["Nb", "2b", 0, 0, 0.25], ["Nb", "6h", 0.4906, 0.9812, 0.25], ["Se", "4f", "1/3", "2/3", 0.1128], ["Se", "12k", 0.1676, 0.3352, 0.62]], "relaxed_in": "r²SCAN", "starting_structure": "a calculated one from the Materials Project"}, "ground_state": {"method": "r²SCAN", "program": "dft", "energy_above_hull_meV_per_atom": 0}, "notes_on_the_results": {"notes": ["By their coarse meshes of k-points, the list's energies can be several meV off.", "The polarisation is averaged over about 0.1 eV, and is negative since it favours the minority spin.", "This is the lowest state found from ten collinear starts. The list's distances and energies, per Ni, are from rougher runs with fewer k-points, on the structure relaxed from parallel spins. With the two compared states relaxed and with the full k-points, the best other state lies 26 meV per Ni higher. The list leaves out further states, from +38 up.", "It isn't a half-metal: the minority spin has a gap of 0.05 eV, but the Fermi level lies 0.09 eV above it."]}}